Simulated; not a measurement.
{"formula": "Mg2Sc3VS8", "space_group": "R-3m", "property": "Bader charges", "method": {"name": "r²SCAN, with Bader's analysis of the density", "program": "our DFT code", "known_error": "In our tests on over 100 crystals, our DFT code's and VASP's mean charges of an element differed by 0.01 e in the median, and by about 0.3 e at most, in perchlorates, where our DFT code's match a calculation with all the electrons."}, "notes": ["Sites are numbered by element in the order of the structure's list, and are given only where an element's atoms differ by 0.05 e or more.", "A Bader charge is not an oxidation state: in a salt it's usually smaller, and in an alloy it also counts how the atoms share the space.", "Our own script averages the atoms' charges, and gives any maximum of the density on a bond between two like atoms of a non-metal or metalloid to those atoms.", "The remaining notes are on the crystal's structure and ground state.", "r²SCAN can choose the wrong magnetic order, or give one to a crystal that really has none."], "caution": "The crystal's structure or ground state is in some doubt; see the notes after the results.", "structure": {"cell": {"a": 7.487, "c": 18.202}, "sites": [["Mg", "6c", 0, 0, 0.3749], ["Sc", "9d", 0.5, 0, 0.5], ["V", "3a", 0, 0, 0], ["S", "6c", 0, 0, 0.2422], ["S", "18h", 0.1532, 0.8468, 0.0825]], "relaxed_in": "r²SCAN", "starting_structure": "a calculated one from the Materials Project"}, "values": {"mean_charges_e": {"Mg": 1.68, "Sc": 1.9, "V": 1.6, "S": -1.33}, "charges_of_unlike_sites_e": {"S1": -1.37, "S2": -1.32}, "mean_basin_volumes_Å3": {"Mg": 6.5, "Sc": 10.0, "V": 10.1, "S": 30.2}}, "ground_state": {"method": "r²SCAN", "program": "our DFT code", "energy_above_hull_meV_per_atom": 25, "magnetic_order": "antiferromagnetic"}, "notes_on_the_results": {"notes": ["The remaining notes are on the crystal's structure and ground state.", "In its magnetic order, a distortion strains the crystal by up to 0.4% and shifts atoms by up to 0.01 Å, which is averaged out in the structure that is given.", "Without a U, the gap in r²SCAN of a compound with moments on an open d shell can be several times too narrow."]}, "run_times": {"this_property": ["Our DFT code, r²SCAN single point with Bader charges (28 atoms, 72 k-points, spin-polarised): 48 s on 16 vCPUs (AMD EPYC)."]}}